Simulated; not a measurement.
{"material": "amorphous AlTaO₄ on Ge₇Sn", "family": "amorphous insulators on silicon, germanium and other cubic channels", "design": {"channel": "Ge7Sn", "host": "Al", "guest": "Ta", "share": 0.5, "nitrogen": 0}, "what": "one periodic stack of amorphous AlTaO₄ and Ge₇Sn(001), with two interfaces", "formula": "Al23Sn12Ta23Ge76O108", "method": "A stack is periodic, with two abrupt interfaces on Ge₇Sn(001), and has no native oxide, interlayer, hydrogen or fixed charge. The insulator has just enough extra anions to take the electrons of the faces' cut bonds. The channel is an unstrained, ordered cell of eight atoms, and not a random alloy. The insulator was melted and quenched between the faces by the learned potential PET-MAD, with every mass set to 25 u, under restraints that keep the channel whole, its back bonds free of anions, the anions apart and the film unpolarised. Then r²SCAN relaxed it for up to about eight steps at one k-point, with the channel's inner planes held, and lined up the two sides by the potentials at their atoms. The insulator's edges are medians over 6 cells of the glass alone, which PET-MAD quenched and r²SCAN relaxed. They are from PBE0 with 1/ε∞ of exact exchange, in one snapshot of PET-MAD's zero-point and 300 K vibrations. The channel's edges are HSE06's at r²SCAN's lattice, with the valence edge raised as spin–orbit coupling raises r²SCAN's. The code is our DFT code, but for the channel's lattice and spin–orbit shift and the glass's ε∞, which are VASP's.", "check_against_measurements": {"summary": "This method failed its check, against internal photoemission from one group on 12 channels and photoemission from seven groups on silicon. Between channels, a change in the insulator's conduction edge over the channel's valence edge was 0.68 eV off (root mean square), where 0.5 was allowed and predicting no change gives 0.70. A change of insulator was 0.69 eV off for electrons, against 0.64, and 0.87 for holes, against 0.92. Without silica, both were about twice as far off as predicting no change. Against internal photoemission, the conduction edges of insulators other than silica lay 0.5 eV too low on silicon, on average, and 0.5 eV too high on germanium. Barriers for holes were 0.7 eV too high on average, and Al₂O₃'s and HfO₂'s on silicon 0.9 to 2.3 eV too high. Nine of the alloy channels weren't compared, SiGe among them. The channel's gap, which the barrier for electrons subtracts, is unchecked, as are the density, the permittivity and the bonds.", "properties": {}}, "caveats": ["The potential feels no long-range field, and it sets where the ions near the interface end up, and so the interface's dipole. Melting eight pairs again in r²SCAN moved their mean barriers by up to 0.7 eV, and the standard errors leave that out.", "A stack has a gap if r²SCAN gives it over 0.3 eV at its one k-point. The others are averaged in, and the mean is unsound if they are the majority.", "By our own rule, a cell is partly crystallised if its cations' strongest Bragg peak is over half a perfect crystal's. Glassy ones have 0.15 to 0.4 of it, and some lie between.", "The hybrid's gaps of these glasses can miss those of real films by about 2 eV either way. Silica's is 9.9 eV against a measured 8.9 (Afanas'ev and Stesmans, 2000)."], "caution": "Some of these results are doubtful; see the notes after them.", "against_photoemission": "This very pair wasn't compared. In the check's Al₂O₃ on Ge₇Sn, the insulator's conduction edge over the channel's valence edge is within 0.1 eV of one group's measured value, and the barrier for holes is 0.97 eV above what follows from that group's gap of the insulator. This design may miss by another amount.", "this_stack": {"electron_barrier_ev": 2.415, "hole_barrier_ev": 3.928, "r2scan_gap_at_one_k_point_ev": 0.111}, "mean_of_all_stacks": {"electron_barrier_ev": 2.465, "hole_barrier_ev": 3.878, "percent_with_a_gap": 80.0}, "partly_crystallised": false, "strongest_bragg_peak_of_the_cations": 0.246, "mean_atom_of_the_channel_faces": {"bonds_to_insulator_anions": 2.062, "bonds_to_insulator_cations": 0.0, "bonds_along_the_face": 0.0, "share_with_under_four_bonds": 0.062}, "largest_force_left_ev_angstrom": 0.067, "quench_ps": 13.8, "structure_from_learned_potential": {"lattice_angstrom": [[11.592, 0.0, 0.0], [0.0, 11.592, 0.0], [0.0, 0.0, 32.479]], "sites_fractional": [["Ge", 0.9563, 0.9731, 0.4584], ["Ge", 0.2757, 0.2826, 0.4502], ["Ge", 0.0828, 0.5274, 0.4505], ["Ge", 0.2184, 0.7904, 0.4562], ["Ge", 0.4643, 0.9426, 0.4451], ["Ge", 0.8011, 0.3141, 0.4599], ["Ge", 0.4919, 0.4861, 0.4524], ["Ge", 0.7541, 0.7616, 0.447], ["Ge", 0.1398, 0.375, 0.4012], ["Sn", 0.3736, 0.1193, 0.4073], ["Ge", 0.1024, 0.8889, 0.4041], ["Sn", 0.3703, 0.6188, 0.4042], ["Ge", 0.6383, 0.3771, 0.4103], ["Sn", 0.8679, 0.1394, 0.411], ["Ge", 0.6241, 0.8727, 0.4013], ["Sn", 0.8947, 0.6129, 0.4114], ["Ge", 0.0045, 0.2514, 0.3597], ["Ge", 0.2412, 0.9989, 0.3588], ["Ge", 0.9991, 0.7505, 0.3586], ["Ge", 0.2481, 0.4961, 0.3543], ["Ge", 0.5086, 0.2536, 0.3617], ["Ge", 0.7485, 0.0042, 0.3592], ["Ge", 0.5018, 0.7517, 0.3571], ["Ge", 0.7517, 0.4985, 0.3608], ["Ge", 0.125, 0.125, 0.3138], ["Ge", 0.375, 0.375, 0.3138], ["Ge", 0.125, 0.625, 0.3138], ["Ge", 0.375, 0.875, 0.3138], ["Ge", 0.625, 0.125, 0.3138], ["Ge", 0.875, 0.375, 0.3138], ["Ge", 0.625, 0.625, 0.3138], ["Ge", 0.875, 0.875, 0.3138], ["Ge", 0.0041, 0.9959, 0.2706], ["Ge", 0.2459, 0.2541, 0.2706], ["Ge", 0.0041, 0.4959, 0.2706], ["Ge", 0.2459, 0.7541, 0.2706], ["Ge", 0.5041, 0.9959, 0.2706], ["Ge", 0.7459, 0.2541, 0.2706], ["Ge", 0.5041, 0.4959, 0.2706], ["Ge", 0.7459, 0.7541, 0.2706], ["Ge", 0.125, 0.375, 0.2245], ["Sn", 0.375, 0.125, 0.2245], ["Ge", 0.125, 0.875, 0.2245], ["Sn", 0.375, 0.625, 0.2245], ["Ge", 0.625, 0.375, 0.2245], ["Sn", 0.875, 0.125, 0.2245], ["Ge", 0.625, 0.875, 0.2245], ["Sn", 0.875, 0.625, 0.2245], ["Ge", 0.0041, 0.2541, 0.1785], ["Ge", 0.2459, 0.9959, 0.1785], ["Ge", 0.0041, 0.7541, 0.1785], ["Ge", 0.2459, 0.4959, 0.1785], ["Ge", 0.5041, 0.2541, 0.1785], ["Ge", 0.7459, 0.9959, 0.1785], ["Ge", 0.5041, 0.7541, 0.1785], ["Ge", 0.7459, 0.4959, 0.1785], ["Ge", 0.125, 0.125, 0.1353], ["Ge", 0.375, 0.375, 0.1353], ["Ge", 0.125, 0.625, 0.1353], ["Ge", 0.375, 0.875, 0.1353], ["Ge", 0.625, 0.125, 0.1353], ["Ge", 0.875, 0.375, 0.1353], ["Ge", 0.625, 0.625, 0.1353], ["Ge", 0.875, 0.875, 0.1353], ["Ge", 0.9919, 0.0051, 0.0911], ["Ge", 0.2564, 0.2446, 0.091], ["Ge", 0.0016, 0.496, 0.0925], ["Ge", 0.2531, 0.7557, 0.0894], ["Ge", 0.5074, 0.9891, 0.09], ["Ge", 0.7478, 0.2517, 0.0909], ["Ge", 0.4972, 0.5014, 0.0919], ["Ge", 0.7528, 0.7521, 0.0925], ["Ge", 0.118, 0.3602, 0.0523], ["Sn", 0.3817, 0.1147, 0.039], ["Ge", 0.1268, 0.893, 0.0486], ["Sn", 0.3832, 0.6274, 0.0385], ["Ge", 0.6186, 0.3751, 0.049], ["Sn", 0.8377, 0.1004, 0.0378], ["Ge", 0.6617, 0.8924, 0.0461], ["Sn", 0.8826, 0.6295, 0.043], ["Ge", 0.9982, 0.2466, 0.0029], ["Ge", 0.1997, 0.0369, 0.9946], ["Ge", 0.0465, 0.7438, 0.0034], ["Ge", 0.2166, 0.4957, 0.0054], ["Ge", 0.5481, 0.2269, 0.9976], ["Ge", 0.8205, 0.9177, 0.964], ["Ge", 0.5583, 0.7408, 0.0001], ["Ge", 0.7277, 0.5073, 0.0033], ["O", 0.7455, 0.917, 0.6396], ["Ta", 0.8308, 0.2298, 0.7668], ["O", 0.1639, 0.81, 0.5057], ["Al", 0.4072, 0.532, 0.8766], ["Al", 0.7566, 0.9854, 0.5906], ["O", 0.4395, 0.3059, 0.6121], ["O", 0.3915, 0.846, 0.7936], ["Al", 0.8236, 0.5818, 0.6931], ["Ta", 0.0837, 0.2243, 0.7138], ["O", 0.3966, 0.9933, 0.5742], ["O", 0.8257, 0.023, 0.8424], ["O", 0.0117, 0.0439, 0.627], ["O", 0.0979, 0.7078, 0.877], ["O", 0.8894, 0.4315, 0.4756], ["O", 0.6819, 0.2221, 0.802], ["Al", 0.8833, 0.3919, 0.9225], ["O", 0.1437, 0.5165, 0.7295], ["Ta", 0.1649, 0.3555, 0.5428], ["O", 0.9211, 0.5514, 0.9183], ["O", 0.1433, 0.6295, 0.0139], ["O", 0.7736, 0.8462, 0.7847], ["O", 0.1008, 0.1482, 0.9794], ["Al", 0.3912, 0.5473, 0.5411], ["Ta", 0.3141, 0.262, 0.6422], ["Al", 0.7235, 0.1678, 0.9257], ["Ta", 0.2023, 0.7898, 0.5632], ["O", 0.0606, 0.4944, 0.8154], ["O", 0.3586, 0.6262, 0.7327], ["O", 0.6079, 0.057, 0.5907], ["O", 0.1459, 0.951, 0.5706], ["Al", 0.0353, 0.5035, 0.6864], ["O", 0.0528, 0.3727, 0.8867], ["O", 0.6374, 0.2742, 0.5793], ["O", 0.8409, 0.1042, 0.5743], ["O", 0.5859, 0.988, 0.8144], ["O", 0.2579, 0.9576, 0.6628], ["O", 0.7499, 0.4628, 0.6721], ["O", 0.8708, 0.2918, 0.6221], ["O", 0.4569, 0.5874, 0.8293], ["Ta", 0.3371, 0.2387, 0.7892], ["O", 0.8645, 0.3108, 0.8212], ["O", 0.5021, 0.5846, 0.5769], ["O", 0.9045, 0.8893, 0.5702], ["Al", 0.8655, 0.7312, 0.8036], ["O", 0.3687, 0.6108, 0.6485], ["Al", 0.5979, 0.6603, 0.5375], ["O", 0.0517, 0.358, 0.6688], ["O", 0.7238, 0.6859, 0.5692], ["O", 0.4775, 0.6186, 0.9142], ["Ta", 0.7728, 0.3053, 0.6729], ["O", 0.2195, 0.2485, 0.7418], ["O", 0.9942, 0.6991, 0.7798], ["Al", 0.1963, 0.396, 0.9074], ["O", 0.2965, 0.761, 0.9207], ["O", 0.8232, 0.7835, 0.9376], ["Ta", 0.0093, 0.041, 0.5654], ["O", 0.5915, 0.6839, 0.6448], ["O", 0.7688, 0.2353, 0.5055], ["O", 0.6904, 0.7187, 0.4955], ["O", 0.0534, 0.8309, 0.6685], ["Al", 0.5482, 0.1901, 0.6157], ["O", 0.7013, 0.9091, 0.5471], ["O", 0.482, 0.8455, 0.8724], ["O", 0.1497, 0.5905, 0.6594], ["O", 0.787, 0.0231, 0.9236], ["O", 0.2038, 0.4578, 0.955], ["O", 0.4134, 0.1179, 0.6417], ["Ta", 0.4391, 0.9628, 0.8367], ["O", 0.8566, 0.8551, 0.4779], ["O", 0.8926, 0.2313, 0.706], ["O", 0.1782, 0.1703, 0.6662], ["Al", 0.0276, 0.314, 0.6133], ["O", 0.6804, 0.1699, 0.9779], ["O", 0.6637, 0.6134, 0.8678], ["Al", 0.4463, 0.768, 0.9164], ["O", 0.2551, 0.5097, 0.8746], ["O", 0.4375, 0.0862, 0.8793], ["Ta", 0.1819, 0.8616, 0.9035], ["Ta", 0.4508, 0.2424, 0.8921], ["O", 0.6337, 0.429, 0.8099], ["Al", 0.7131, 0.3206, 0.8456], ["Al", 0.1542, 0.596, 0.8445], ["Ta", 0.7844, 0.2698, 0.563], ["O", 0.3178, 0.8136, 0.6069], ["O", 0.0064, 0.266, 0.7684], ["O", 0.8632, 0.2213, 0.91], ["Al", 0.5974, 0.3217, 0.773], ["O", 0.5594, 0.6771, 0.7739], ["O", 0.0448, 0.2081, 0.567], ["Ta", 0.0431, 0.3173, 0.8307], ["O", 0.0901, 0.4769, 0.5045], ["Al", 0.6294, 0.5832, 0.8136], ["Ta", 0.3905, 0.6893, 0.7873], ["Ta", 0.4548, 0.7087, 0.6143], ["Ta", 0.9418, 0.704, 0.9064], ["O", 0.0341, 0.4278, 0.5736], ["Al", 0.3751, 0.9665, 0.6286], ["O", 0.298, 0.2865, 0.9026], ["O", 0.2215, 0.6334, 0.4469], ["O", 0.6484, 0.2191, 0.6569], ["O", 0.9207, 0.6451, 0.5267], ["O", 0.6354, 0.6107, 0.9732], ["O", 0.0575, 0.0625, 0.7186], ["Ta", 0.6367, 0.5232, 0.9125], ["O", 0.5139, 0.989, 0.4947], ["O", 0.428, 0.2909, 0.8348], ["O", 0.2439, 0.6536, 0.8071], ["O", 0.2159, 0.9683, 0.9471], ["O", 0.6362, 0.2254, 0.8855], ["O", 0.1987, 0.3092, 0.6032], ["O", 0.3846, 0.3823, 0.4671], ["O", 0.195, 0.2578, 0.4972], ["Ta", 0.6458, 0.8244, 0.67], ["O", 0.3175, 0.3876, 0.6813], ["O", 0.5141, 0.4242, 0.8929], ["O", 0.8193, 0.423, 0.5531], ["O", 0.8088, 0.0759, 0.7642], ["Al", 0.938, 0.4908, 0.5286], ["O", 0.6134, 0.8654, 0.7229], ["O", 0.8758, 0.7371, 0.8566], ["Ta", 0.8253, 0.7723, 0.5381], ["O", 0.7121, 0.3141, 0.7341], ["O", 0.9392, 0.605, 0.6576], ["O", 0.4816, 0.26, 0.951], ["O", 0.5053, 0.561, 0.5028], ["O", 0.5121, 0.7871, 0.5566], ["O", 0.4587, 0.2974, 0.7552], ["O", 0.9276, 0.5136, 0.7274], ["O", 0.0031, 0.0263, 0.5066], ["O", 0.0539, 0.7696, 0.9497], ["O", 0.7459, 0.7075, 0.7038], ["Al", 0.7336, 0.9857, 0.8009], ["O", 0.7582, 0.6322, 0.787], ["Ta", 0.9237, 0.0708, 0.8822], ["O", 0.0265, 0.1614, 0.851], ["O", 0.0846, 0.7186, 0.5904], ["O", 0.1982, 0.2969, 0.8186], ["O", 0.3724, 0.8182, 0.4562], ["O", 0.9576, 0.3551, 0.9691], ["Al", 0.6848, 0.7494, 0.7547], ["Al", 0.0304, 0.562, 0.7666], ["O", 0.2601, 0.926, 0.8613], ["O", 0.4981, 0.8725, 0.642], ["O", 0.3565, 0.0863, 0.7983], ["O", 0.0156, 0.9461, 0.8969], ["Al", 0.0497, 0.7004, 0.6422], ["O", 0.3037, 0.4278, 0.5451], ["O", 0.7582, 0.4187, 0.8847], ["Ta", 0.1033, 0.9842, 0.6689], ["Ta", 0.5347, 0.951, 0.5498], ["Ta", 0.281, 0.5431, 0.6923], ["O", 0.2994, 0.6641, 0.5477], ["O", 0.5172, 0.8251, 0.9589], ["O", 0.7445, 0.4371, 0.9548]]}, "structure_after_r2scan": {"lattice_angstrom": [[11.592, 0.0, 0.0], [0.0, 11.592, 0.0], [0.0, 0.0, 32.479]], "sites_fractional": [["Ge", 0.9513, 0.974, 0.4571], ["Ge", 0.2719, 0.281, 0.449], ["Ge", 0.0793, 0.5304, 0.4476], ["Ge", 0.2154, 0.7876, 0.4553], ["Ge", 0.4612, 0.941, 0.4426], ["Ge", 0.7923, 0.3125, 0.4589], ["Ge", 0.4822, 0.486, 0.4519], ["Ge", 0.7497, 0.7612, 0.446], ["Ge", 0.1387, 0.3764, 0.4005], ["Sn", 0.371, 0.119, 0.4062], ["Ge", 0.0989, 0.8892, 0.4045], ["Sn", 0.3723, 0.6199, 0.4023], ["Ge", 0.6332, 0.3803, 0.4106], ["Sn", 0.8654, 0.1412, 0.4103], ["Ge", 0.6233, 0.8733, 0.4004], ["Sn", 0.8901, 0.6159, 0.4102], ["Ge", 0.0052, 0.2509, 0.3589], ["Ge", 0.2386, 0.9977, 0.3582], ["Ge", 0.9992, 0.7512, 0.3579], ["Ge", 0.2485, 0.4961, 0.3536], ["Ge", 0.5085, 0.2545, 0.3611], ["Ge", 0.7483, 0.0045, 0.3584], ["Ge", 0.503, 0.7519, 0.3559], ["Ge", 0.7496, 0.4969, 0.3602], ["Ge", 0.125, 0.125, 0.3138], ["Ge", 0.375, 0.375, 0.3138], ["Ge", 0.125, 0.625, 0.3138], ["Ge", 0.375, 0.875, 0.3138], ["Ge", 0.625, 0.125, 0.3138], ["Ge", 0.875, 0.375, 0.3138], ["Ge", 0.625, 0.625, 0.3138], ["Ge", 0.875, 0.875, 0.3138], ["Ge", 0.0041, 0.9959, 0.2706], ["Ge", 0.2459, 0.2541, 0.2706], ["Ge", 0.0041, 0.4959, 0.2706], ["Ge", 0.2459, 0.7541, 0.2706], ["Ge", 0.5041, 0.9959, 0.2706], ["Ge", 0.7459, 0.2541, 0.2706], ["Ge", 0.5041, 0.4959, 0.2706], ["Ge", 0.7459, 0.7541, 0.2706], ["Ge", 0.125, 0.375, 0.2245], ["Sn", 0.375, 0.125, 0.2245], ["Ge", 0.125, 0.875, 0.2245], ["Sn", 0.375, 0.625, 0.2245], ["Ge", 0.625, 0.375, 0.2245], ["Sn", 0.875, 0.125, 0.2245], ["Ge", 0.625, 0.875, 0.2245], ["Sn", 0.875, 0.625, 0.2245], ["Ge", 0.0041, 0.2541, 0.1785], ["Ge", 0.2459, 0.9959, 0.1785], ["Ge", 0.0041, 0.7541, 0.1785], ["Ge", 0.2459, 0.4959, 0.1785], ["Ge", 0.5041, 0.2541, 0.1785], ["Ge", 0.7459, 0.9959, 0.1785], ["Ge", 0.5041, 0.7541, 0.1785], ["Ge", 0.7459, 0.4959, 0.1785], ["Ge", 0.125, 0.125, 0.1353], ["Ge", 0.375, 0.375, 0.1353], ["Ge", 0.125, 0.625, 0.1353], ["Ge", 0.375, 0.875, 0.1353], ["Ge", 0.625, 0.125, 0.1353], ["Ge", 0.875, 0.375, 0.1353], ["Ge", 0.625, 0.625, 0.1353], ["Ge", 0.875, 0.875, 0.1353], ["Ge", 0.9917, 0.0062, 0.0912], ["Ge", 0.2541, 0.2469, 0.091], ["Ge", 0.001, 0.4964, 0.0926], ["Ge", 0.2523, 0.7547, 0.0892], ["Ge", 0.507, 0.9871, 0.0893], ["Ge", 0.7494, 0.2506, 0.0908], ["Ge", 0.4964, 0.5009, 0.092], ["Ge", 0.7486, 0.7557, 0.0916], ["Ge", 0.1161, 0.3627, 0.0517], ["Sn", 0.3774, 0.1133, 0.0386], ["Ge", 0.1215, 0.8882, 0.0486], ["Sn", 0.3809, 0.6249, 0.0383], ["Ge", 0.6168, 0.3731, 0.0493], ["Sn", 0.8368, 0.0992, 0.039], ["Ge", 0.6642, 0.8991, 0.0438], ["Sn", 0.8769, 0.6275, 0.0425], ["Ge", 0.9936, 0.2463, 0.0042], ["Ge", 0.1924, 0.0332, 0.9958], ["Ge", 0.0394, 0.7404, 0.0026], ["Ge", 0.2166, 0.4959, 0.0055], ["Ge", 0.5412, 0.228, 0.9973], ["Ge", 0.8068, 0.907, 0.9631], ["Ge", 0.5557, 0.7393, 0.0011], ["Ge", 0.7203, 0.506, 0.0033], ["O", 0.7354, 0.9149, 0.6375], ["Ta", 0.8216, 0.2287, 0.7654], ["O", 0.1763, 0.7957, 0.5071], ["Al", 0.4, 0.5286, 0.8764], ["Al", 0.7439, 0.9864, 0.5895], ["O", 0.4246, 0.3032, 0.6064], ["O", 0.3815, 0.8426, 0.7931], ["Al", 0.8148, 0.5792, 0.6927], ["Ta", 0.0756, 0.2262, 0.7126], ["O", 0.3874, 0.9914, 0.5729], ["O", 0.8173, 0.0189, 0.8415], ["O", 0.0029, 0.0401, 0.6257], ["O", 0.0922, 0.7051, 0.8772], ["O", 0.8793, 0.4307, 0.4741], ["O", 0.6742, 0.2217, 0.8008], ["Al", 0.8696, 0.3885, 0.9239], ["O", 0.1342, 0.5117, 0.7283], ["Ta", 0.1563, 0.3599, 0.5399], ["O", 0.9128, 0.5465, 0.9172], ["O", 0.1395, 0.6283, 0.0037], ["O", 0.7643, 0.844, 0.7827], ["O", 0.0967, 0.1461, 0.9812], ["Al", 0.391, 0.5448, 0.5432], ["Ta", 0.3025, 0.262, 0.6393], ["Al", 0.7166, 0.1656, 0.9252], ["Ta", 0.1952, 0.7918, 0.5655], ["O", 0.052, 0.4942, 0.8146], ["O", 0.3484, 0.6208, 0.7328], ["O", 0.5974, 0.058, 0.5889], ["O", 0.1372, 0.9486, 0.5701], ["Al", 0.0267, 0.5026, 0.6853], ["O", 0.0533, 0.3702, 0.8849], ["O", 0.6276, 0.2755, 0.5765], ["O", 0.8311, 0.1031, 0.5732], ["O", 0.5775, 0.9833, 0.8134], ["O", 0.2516, 0.9628, 0.6633], ["O", 0.7406, 0.462, 0.6705], ["O", 0.8605, 0.2922, 0.6204], ["O", 0.4484, 0.5833, 0.8288], ["Ta", 0.3314, 0.2351, 0.7887], ["O", 0.857, 0.311, 0.8194], ["O", 0.5058, 0.5811, 0.5767], ["O", 0.8974, 0.8902, 0.5687], ["Al", 0.8579, 0.7286, 0.8007], ["O", 0.3592, 0.6147, 0.6488], ["Al", 0.5935, 0.6591, 0.5372], ["O", 0.0429, 0.3585, 0.6663], ["O", 0.7198, 0.6873, 0.5681], ["O", 0.4705, 0.6149, 0.9135], ["Ta", 0.7606, 0.3049, 0.672], ["O", 0.2128, 0.2441, 0.739], ["O", 0.9836, 0.6974, 0.7749], ["Al", 0.193, 0.3913, 0.9079], ["O", 0.2897, 0.7587, 0.921], ["O", 0.8078, 0.7784, 0.9324], ["Ta", 0.9977, 0.0402, 0.5648], ["O", 0.5805, 0.683, 0.6417], ["O", 0.7653, 0.2315, 0.5046], ["O", 0.6849, 0.7186, 0.4945], ["O", 0.0472, 0.8315, 0.6679], ["Al", 0.5368, 0.1919, 0.6128], ["O", 0.6926, 0.9092, 0.5458], ["O", 0.4742, 0.8409, 0.8722], ["O", 0.1408, 0.5917, 0.6589], ["O", 0.7832, 0.0223, 0.9237], ["O", 0.2126, 0.4387, 0.9568], ["O", 0.4049, 0.12, 0.6399], ["Ta", 0.4308, 0.9584, 0.8368], ["O", 0.8511, 0.8559, 0.4763], ["O", 0.8812, 0.231, 0.7043], ["O", 0.1655, 0.1712, 0.6618], ["Al", 0.0178, 0.3135, 0.6111], ["O", 0.6703, 0.1695, 0.9765], ["O", 0.6561, 0.6122, 0.867], ["Al", 0.4398, 0.7643, 0.9169], ["O", 0.2484, 0.5075, 0.8752], ["O", 0.4334, 0.0822, 0.8784], ["Ta", 0.175, 0.8589, 0.9038], ["Ta", 0.4458, 0.239, 0.8916], ["O", 0.6261, 0.4276, 0.8089], ["Al", 0.7062, 0.3186, 0.8447], ["Al", 0.1465, 0.5919, 0.8451], ["Ta", 0.7757, 0.2717, 0.562], ["O", 0.306, 0.8208, 0.6091], ["O", 0.9975, 0.2667, 0.7661], ["O", 0.854, 0.2221, 0.9084], ["Al", 0.5869, 0.3202, 0.7725], ["O", 0.5501, 0.6753, 0.7735], ["O", 0.0324, 0.2059, 0.5663], ["Ta", 0.036, 0.3145, 0.8303], ["O", 0.0812, 0.4795, 0.5018], ["Al", 0.6212, 0.5817, 0.8131], ["Ta", 0.3813, 0.686, 0.7872], ["Ta", 0.4404, 0.7084, 0.6116], ["Ta", 0.9323, 0.6993, 0.905], ["O", 0.0215, 0.4256, 0.5703], ["Al", 0.3676, 0.9677, 0.6282], ["O", 0.2921, 0.2817, 0.8988], ["O", 0.2127, 0.6319, 0.4455], ["O", 0.6364, 0.2206, 0.6544], ["O", 0.9132, 0.6454, 0.524], ["O", 0.6287, 0.6063, 0.9721], ["O", 0.0507, 0.0643, 0.7173], ["Ta", 0.6292, 0.5215, 0.9118], ["O", 0.5041, 0.9873, 0.493], ["O", 0.4258, 0.2852, 0.8328], ["O", 0.2353, 0.6505, 0.8075], ["O", 0.2052, 0.9641, 0.9477], ["O", 0.6301, 0.2224, 0.8843], ["O", 0.1889, 0.3133, 0.5999], ["O", 0.3852, 0.374, 0.4666], ["O", 0.1873, 0.2585, 0.4957], ["Ta", 0.6359, 0.8202, 0.6677], ["O", 0.3099, 0.3876, 0.6778], ["O", 0.5065, 0.4207, 0.8921], ["O", 0.8074, 0.4244, 0.5506], ["O", 0.8007, 0.0743, 0.7635], ["Al", 0.9276, 0.4906, 0.5257], ["O", 0.6003, 0.8601, 0.7205], ["O", 0.8742, 0.7289, 0.8535], ["Ta", 0.8194, 0.7726, 0.5366], ["O", 0.7004, 0.3116, 0.7326], ["O", 0.9303, 0.6052, 0.6573], ["O", 0.4717, 0.2548, 0.95], ["O", 0.4968, 0.5611, 0.5022], ["O", 0.5052, 0.7858, 0.5547], ["O", 0.4494, 0.2959, 0.7532], ["O", 0.9184, 0.5083, 0.7262], ["O", 0.9992, 0.0228, 0.5057], ["O", 0.0365, 0.7741, 0.9487], ["O", 0.7353, 0.7038, 0.7024], ["Al", 0.7253, 0.9828, 0.8], ["O", 0.7488, 0.6303, 0.7851], ["Ta", 0.9142, 0.0669, 0.8816], ["O", 0.0153, 0.1603, 0.8494], ["O", 0.0744, 0.718, 0.59], ["O", 0.1907, 0.2948, 0.8159], ["O", 0.3689, 0.8147, 0.452], ["O", 0.9536, 0.3502, 0.9679], ["Al", 0.6737, 0.7476, 0.753], ["Al", 0.0212, 0.5584, 0.7655], ["O", 0.2559, 0.923, 0.8618], ["O", 0.4895, 0.8713, 0.6392], ["O", 0.3483, 0.0824, 0.7977], ["O", 0.0104, 0.9452, 0.8941], ["Al", 0.0403, 0.7006, 0.6422], ["O", 0.2938, 0.4338, 0.5413], ["O", 0.7479, 0.4168, 0.8842], ["Ta", 0.0965, 0.9853, 0.6683], ["Ta", 0.5252, 0.9498, 0.5481], ["Ta", 0.2722, 0.5418, 0.6915], ["O", 0.3087, 0.6622, 0.5606], ["O", 0.5129, 0.8202, 0.9588], ["O", 0.7354, 0.4327, 0.9548]]}, "definitions": "The barrier for holes is the channel's valence edge less the insulator's, and that for electrons is the insulator's conduction edge less the channel's. By our own rule, the glass's valence edge passes over one filled level for every 20 anions, which in oxides usually puts it 0.2 to 0.7 eV under the highest, and with nitrogen can put it further. Its conduction edge passes over up to as many empty levels that are spread over fewer than ten atoms.", "notes_on_the_results": {"caveats": ["The channel has next to no gap in this calculation, and any that the real one has would lower the barrier for electrons."]}, "run_times": ["r²SCAN and HSE06 on the channel's crystal in our DFT code (8 atoms): 55 s on 16 vCPUs (Intel Xeon).", "melt, quench and vibrations of the glass with PET-MAD, 6 runs (108 atoms): 1,697 to 1,790 s each on 4 vCPUs (AMD EPYC).", "r²SCAN relaxation of the glass in our DFT code, 6 runs (108 atoms): 125 to 575 s each on 16 vCPUs (AMD EPYC).", "levels of the glass in our DFT code, once with HSE06 and twice with dielectric-dependent PBE0, 6 runs (108 atoms): 189 to 618 s each on 16 vCPUs (AMD EPYC, Intel Xeon).", "melt and quench of the insulator on the channel with PET-MAD, 10 runs (242 atoms): 576 to 2,138 s each on 16 vCPUs (AMD EPYC, Intel Xeon).", "r²SCAN relaxation of the stack in our DFT code, 10 runs (242 atoms): 226 to 485 s each on 16 vCPUs (AMD EPYC, Intel Xeon)."]}